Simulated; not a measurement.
{"material": "amorphous As₂₉Ge₂₂Sb₁₀Te₃₉", "family": "selector and phase-change alloys", "design": {"base": "Te", "second": "Sb", "second_percent": 10, "third": "Ge", "third_percent": 22, "fourth": "As", "fourth_percent": 29}, "nominal_atomic_percent": {"As": 29.0, "Ge": 22.0, "Sb": 10.0, "Te": 39.0}, "method": "One cell of this glass, which learned potentials quenched from the melt and DFT then relaxed. One cell's values scatter about the glass's. The melts were cooled under a load, which was chosen to bring six trial glasses near their measured densities. So fast a quench leaves more disorder than a real glass has, and the composition may really crystallise or unmix. VASP then calculated the cells in r²SCAN+rVV10 at one k-point, without spin. A cell counts as relaxed if no force is over 0.15 eV/Å. A learned potential proposes how the ions follow a strain or a field, and directions in which it slides are pinned. That can leave one cell's modulus a fifth too high. The moduli are Voigt's averages, an upper bound. Neighbours are counted within 0.4 Å of the sum of their covalent radii but not across four-membered rings, and their means are over the atoms. The mean bond length averages each kind of bond's median. The formation energy is from the elements' crystals and molecules, whose runs had their own cutoff and k-meshes, with no correction. The electrons' responses are plain r²SCAN's. The spectrum is of independent electrons on a finer mesh, with the empty bands raised by HSE06's shift. Tauc's line is fitted where α is 100,000 to 400,000 per cm. The index is at 1550 nm, from that spectrum alone. The index leaves out the defects' absorption, below the Tauc gap or under 0.25 eV in r²SCAN. A nearly gapless cell's index can be a fifth from the others'.", "check_against_measurements": {"summary": "Against measurements on chalcogenide films and glasses, this method's mean error, and its root-mean-square error in a change, were: density 3% low and 4% (32 cases, and 1 with no value); Young's modulus 14% low and 20% (32 cases); index 7% high and 11% (18 cases); dielectric constant κ 4% high and 24% (8 cases, and 2 with no value); Tauc gap 22% low and 29% (27 cases). Over amorphous materials of all sorts, they were 1% high and 2% for 50 bond lengths, and 1% high and 13% for 53 coordination numbers. Between like materials the Tauc gap did no better than predicting no change. There were too few cases to judge dielectric constant κ. No formation energy or thermal conductivity was compared.", "properties": {"density": {"bar": "met", "least_change_taken_as_resolved": "10%"}, "Young's modulus": {"bar": "missed, with an error in a change of 20%, against a bar of 13% and 44% for predicting no change", "least_change_taken_as_resolved": "22%"}, "refractive index": {"bar": "missed, with an error in a change of 11%, against a bar of 3.5% and 22% for predicting no change", "least_change_taken_as_resolved": "13%"}, "mean bond length": {"bar": "missed, with an error in a change of 2.7% among films, against a bar of 2% and 22% for predicting no change", "least_change_taken_as_resolved": "4%"}, "mean coordination number": {"bar": "missed, with an error in a change of 13% (15% among films), against a bar of 10% and 69% for predicting no change", "least_change_taken_as_resolved": "17%"}}, "failed": {"Tauc gap, between like materials": "an error in a change of 29%, against a bar of 9% and 24% for predicting no change"}}, "atoms_in_the_cell": {"As": 30, "Ge": 23, "Sb": 10, "Te": 40}, "density_g_per_cm3": 5.277, "youngs_modulus_gpa": 27.008, "mean_coordination": 2.854, "mean_bond_length_angstrom": 2.617, "formation_energy_ev_per_atom": 0.065, "bulk_modulus_gpa": 20.406, "shear_modulus_gpa": 10.555, "failures": [], "structure_from_the_learned_potential": {"cubic_cell_side_angstrom": 14.729, "positions_angstrom": {"As": [[5.835, 10.915, 8.913], [8.202, 13.842, 7.368], [13.88, 1.303, 12.789], [11.395, 13.313, 14.282], [1.291, 5.794, 2.638], [14.628, 13.806, 12.11], [11.873, 1.425, 11.32], [1.392, 3.435, 14.211], [10.354, 1.999, 13.154], [11.252, 9.389, 10.856], [6.949, 5.914, 4.042], [8.747, 3.253, 11.691], [1.664, 12.91, 8.885], [6.365, 0.669, 6.878], [13.782, 3.531, 4.971], [6.768, 0.975, 4.441], [4.877, 3.508, 11.956], [9.361, 14.452, 13.374], [8.899, 7.25, 12.776], [4.847, 13.441, 6.786], [11.085, 7.045, 11.689], [6.219, 13.403, 3.64], [14.298, 7.503, 2.173], [8.332, 4.96, 13.506], [14.677, 0.096, 3.728], [9.339, 10.859, 11.539], [6.262, 4.336, 5.788], [12.966, 10.341, 12.301], [0.118, 14.62, 9.815], [0.941, 0.059, 6.05]], "Ge": [[5.795, 6.091, 7.44], [7.895, 9.86, 9.764], [9.119, 9.388, 3.83], [10.15, 7.465, 0.827], [5.884, 5.328, 13.278], [0.96, 9.465, 2.674], [14.031, 8.354, 14.545], [2.305, 5.539, 0.407], [3.824, 9.304, 9.51], [8.524, 8.344, 5.993], [3.562, 2.456, 13.774], [1.137, 2.578, 5.975], [9.943, 0.678, 6.577], [3.918, 13.96, 9.001], [1.496, 1.989, 10.172], [8.102, 12.834, 2.122], [12.838, 1.257, 4.871], [13.626, 7.882, 7.982], [4.376, 1.454, 4.003], [3.181, 14.326, 5.2], [14.504, 10.061, 10.366], [12.392, 12.729, 12.08], [7.436, 7.636, 10.825]], "Sb": [[2.71, 7.383, 6.072], [11.904, 3.685, 8.009], [7.33, 11.975, 5.643], [3.497, 9.669, 0.043], [2.733, 13.81, 0.763], [10.294, 4.576, 1.735], [8.045, 10.872, 0.237], [11.365, 5.655, 4.152], [9.037, 5.746, 5.833], [0.601, 11.113, 4.76]], "Te": [[2.156, 11.222, 10.877], [4.863, 5.457, 0.95], [8.621, 0.414, 1.061], [14.677, 6.957, 5.808], [3.019, 0.163, 12.722], [2.716, 9.963, 7.145], [1.548, 7.344, 13.407], [9.197, 2.615, 8.118], [10.438, 12.942, 10.312], [1.014, 10.992, 0.448], [3.435, 5.972, 8.458], [13.463, 10.516, 7.983], [14.392, 3.672, 2.401], [5.987, 8.534, 6.423], [5.534, 12.835, 10.703], [3.409, 8.568, 2.724], [4.603, 1.319, 1.315], [10.766, 10.19, 0.255], [7.192, 8.98, 2.145], [9.644, 9.837, 7.778], [1.424, 4.221, 11.712], [0.451, 3.601, 8.288], [12.948, 0.557, 0.37], [11.449, 8.345, 3.163], [9.816, 11.935, 4.052], [3.005, 12.246, 3.67], [7.68, 4.017, 2.436], [3.834, 1.802, 9.025], [13.42, 12.593, 3.319], [11.315, 6.571, 8.081], [10.363, 1.287, 4.045], [4.915, 12.176, 0.13], [12.15, 3.971, 10.791], [3.586, 3.668, 5.135], [5.196, 7.613, 12.14], [0.188, 7.467, 10.193], [7.55, 5.548, 9.303], [12.217, 6.343, 14.043], [12.432, 0.136, 7.234], [6.728, 1.697, 12.307]]}}, "structure_relaxed_by_dft": {"cubic_cell_side_angstrom": 14.77, "positions_angstrom": {"As": [[5.92, 11.062, 8.842], [8.187, 13.808, 7.41], [13.939, 1.408, 12.817], [11.403, 13.434, 14.446], [1.405, 5.767, 2.682], [14.657, 13.909, 12.196], [11.891, 1.478, 11.393], [1.42, 3.436, 14.219], [10.371, 2.016, 13.259], [11.31, 9.465, 10.922], [7.097, 5.914, 3.986], [8.799, 3.365, 11.78], [1.654, 12.927, 9.001], [6.395, 0.655, 6.843], [13.625, 3.597, 4.941], [6.769, 0.897, 4.386], [4.942, 3.582, 12.056], [9.357, 14.509, 13.377], [8.839, 7.452, 12.795], [4.795, 13.522, 6.724], [11.007, 7.112, 11.732], [6.199, 13.364, 3.634], [14.354, 7.357, 2.279], [8.424, 5.15, 13.586], [14.67, 0.161, 3.683], [9.364, 10.893, 11.581], [6.34, 4.33, 5.733], [13.01, 10.363, 12.456], [0.121, 14.673, 9.869], [0.844, 0.023, 5.986]], "Ge": [[5.866, 6.077, 7.418], [7.93, 9.949, 9.727], [9.113, 9.347, 3.743], [10.081, 6.589, 0.874], [5.947, 5.409, 13.389], [0.857, 9.456, 2.701], [13.964, 8.253, 14.691], [2.349, 5.53, 0.402], [3.965, 9.435, 9.458], [8.647, 8.342, 5.967], [3.594, 2.443, 13.839], [1.07, 2.637, 5.807], [9.926, 0.602, 6.644], [3.912, 14.016, 8.979], [1.449, 2.062, 10.123], [8.059, 12.851, 2.078], [12.784, 1.276, 4.832], [13.635, 7.864, 8.09], [4.387, 1.492, 3.994], [3.099, 14.433, 5.167], [14.625, 10.081, 10.547], [12.427, 12.776, 12.239], [7.469, 7.698, 10.761]], "Sb": [[2.718, 7.45, 6.133], [11.963, 3.633, 8.007], [7.388, 11.983, 5.621], [3.467, 9.652, 0.13], [2.693, 13.834, 0.76], [10.645, 4.182, 2.068], [8.011, 10.867, 0.211], [11.568, 5.825, 4.22], [9.16, 5.743, 5.735], [0.501, 11.214, 4.744]], "Te": [[2.266, 11.267, 10.972], [4.907, 5.574, 1.002], [8.491, 0.39, 1.01], [14.72, 7.084, 5.856], [3.077, 0.143, 12.786], [2.773, 10.075, 7.13], [1.503, 7.402, 13.551], [9.204, 2.569, 8.16], [10.505, 12.977, 10.415], [0.973, 11.032, 0.474], [3.51, 6.087, 8.515], [13.536, 10.491, 8.176], [14.448, 3.722, 2.426], [6.087, 8.509, 6.403], [5.633, 12.968, 10.646], [3.35, 8.658, 2.828], [4.678, 1.268, 1.284], [10.731, 10.438, 0.207], [7.143, 8.963, 2.098], [9.725, 9.901, 7.769], [1.435, 4.233, 11.734], [0.418, 3.616, 8.228], [12.979, 0.76, 0.358], [11.349, 8.37, 2.829], [9.816, 11.887, 4.014], [2.963, 12.273, 3.697], [7.828, 3.971, 2.403], [3.835, 1.817, 9.089], [13.475, 12.66, 3.129], [11.351, 6.583, 8.152], [10.29, 1.064, 4.092], [4.838, 12.184, 0.054], [12.197, 3.979, 10.778], [3.75, 3.693, 5.215], [5.245, 7.645, 12.133], [0.117, 7.454, 10.334], [7.622, 5.566, 9.29], [12.218, 6.208, 13.983], [12.448, 0.252, 7.291], [6.817, 1.808, 12.475]]}}, "run_times": ["melt and quench on a learned NEP in LAMMPS, and an anneal on PET-MAD-S 1.6, 6 runs (97 to 103 atoms): 1,087 to 2,005 s each on 4 vCPUs (AMD EPYC).", "r²SCAN+rVV10 relaxation in VASP, 6 runs (97 to 103 atoms): 511 to 1,121 s each on 16 vCPUs (AMD EPYC).", "r²SCAN response to a field in VASP, 3 runs (97 to 103 atoms): 1,778 to 3,628 s each on 16 vCPUs (AMD EPYC, Intel Xeon).", "r²SCAN+rVV10 force constants in VASP, 3 runs (97 to 103 atoms): 539 to 649 s each on 16 vCPUs (AMD EPYC, Intel Xeon).", "r²SCAN+rVV10 elastic constants in VASP, 6 runs (97 to 103 atoms): 588 to 1,578 s each on 16 vCPUs (AMD EPYC, Intel Xeon).", "HSE06 levels in VASP, 4 runs (97 to 103 atoms): 175 to 277 s each on 16 vCPUs (AMD EPYC).", "r²SCAN optical spectrum in VASP, 4 runs (97 to 103 atoms): 337 to 862 s each on 16 vCPUs (AMD EPYC, Intel Xeon).", "r²SCAN response to a field in VASP, with no result: 7,732 s on 16 vCPUs (AMD EPYC)."]}